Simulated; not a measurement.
{"formula": "MgV3O8", "space_group": "C2/c", "property": "Bader charges", "method": {"name": "r²SCAN+U (U = 1 eV on V), with Bader's analysis of the density", "program": "our DFT code", "known_error": "In our tests on over 100 crystals, our DFT code's and VASP's mean charges of an element differed by 0.01 e in the median, and by about 0.3 e at most, in perchlorates, where our DFT code's match a calculation with all the electrons."}, "notes": ["Sites are numbered by element in the order of the structure's list, and are given only where an element's atoms differ by 0.05 e or more.", "A Bader charge is not an oxidation state: in a salt it's usually smaller, and in an alloy it also counts how the atoms share the space.", "Our own script averages the atoms' charges, and gives any maximum of the density on a bond between two like atoms of a non-metal or metalloid to those atoms.", "The remaining notes are on the crystal's structure and ground state.", "r²SCAN+U can choose the wrong magnetic order, or give one to a crystal that really has none.", "A U can give moments to a compound with one d electron that really has none, as it does the metal SrVO₃, and VO₂, whose ions really pair."], "caution": "The crystal's structure or ground state is in some doubt; see the notes after the results.", "values": {"mean_charges_e": {"Mg": 1.78, "V": 2.28, "O": -1.08}, "charges_of_unlike_sites_e": {"V1": 2.31, "V2": 2.33, "V3": 2.19, "O1": -1.05, "O2": -1.01, "O3": -1.01, "O4": -1.2, "O5": -1.19, "O6": -1.11, "O7": -1.09, "O8": -0.95}, "mean_basin_volumes_Å3": {"Mg": 4.8, "V": 7.4, "O": 15.2}}, "structure": {"cell": {"a": 10.349, "b": 8.544, "c": 13.737, "beta": 101.5}, "sites": [["Mg", "8f", 0.216, 0.0647, 0.3516], ["V", "8f", 0.0161, 0.2569, 0.8882], ["V", "8f", 0.079, 0.2504, 0.1452], ["V", "8f", 0.2206, 0.4287, 0.3681], ["O", "8f", 0.0737, 0.2668, 0.0202], ["O", "8f", 0.079, 0.417, 0.8451], ["O", "8f", 0.0795, 0.0977, 0.8521], ["O", "8f", 0.0874, 0.2526, 0.344], ["O", "8f", 0.1559, 0.2504, 0.6422], ["O", "8f", 0.1627, 0.0813, 0.1846], ["O", "8f", 0.1646, 0.4055, 0.1973], ["O", "8f", 0.2478, 0.0571, 0.5117]], "relaxed_in": "r²SCAN+U (U = 1 eV on V)", "starting_structure": "a calculated one from the Alexandria database"}, "ground_state": {"method": "r²SCAN+U", "program": "our DFT code", "energy_above_hull_meV_per_atom": 3, "magnetic_order": "antiferromagnetic", "kind_of_order_is_decided_in_this_method": false}, "notes_on_the_results": {"notes": ["The remaining notes are on the crystal's structure and ground state.", "The magnetic order is undecided, since the lowest states are too close to rank with confidence.", "The gap depends on the order: in r²SCAN+U and on the same k-points, another state, with a net moment of 1.0 μB per formula unit, has a gap that is 0.06 eV narrower."]}, "run_times": {"this_property": ["Our DFT code, r²SCAN+U single point with Bader charges (48 atoms, 72 k-points, spin-polarised): 2.1 min on 16 vCPUs (AMD EPYC)."]}}